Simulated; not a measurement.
{"formula": "YVSbO6", "space_group": "Cc", "property": "magnetic ordering temperature, exchange couplings and magnons", "method": {"name": "r²SCAN+U (U = 1 eV on V) fit to collinear orders' energies, with a classical Monte Carlo", "program": "The DFT code and UppASD 6.0.2", "known_error": "On oxides and fluorides with a U it was mostly too low, and came within a quarter of the measured ordering temperature for 7 of 9 in our first test but only 1 of 11 in a second, where it gave 0.1 to 2 times the measured one, and it was far too high for a ferromagnetic iodide."}, "notes": ["These values belong to the calculated collinear order, which may well not be the real one, and another order would have others.", "The couplings are from the energies of collinear orders, with the relaxed crystal held. 15 runs were made, in cells of up to 36 atoms. The k-meshes have 24 to 42 points.", "The Curie–Weiss temperature is much rougher than an ordering temperature, and can have the wrong sign where couplings compete.", "A coupling's neighbours are the number of such pairs that an atom of its first site has, on average.", "With the same couplings, quantum spins S would have mean-field and Curie–Weiss temperatures (S + 1)/S times as large as these classical ones.", "With a U the couplings and magnons may still be too strong. Classical spins order too low, which can hide that in the temperature.", "The values leave out spin–orbit coupling.", "The remaining notes are on the crystal's structure and ground state.", "r²SCAN+U can choose the wrong magnetic order, or give one to a crystal that really has none.", "A U can give moments to a compound with one d electron that really has none, as it does the metal SrVO₃, and VO₂, whose ions really pair.", "With a U, an order of the d orbitals can distort a crystal far more than it really does."], "caution": "The crystal's structure or ground state is in some doubt; see the notes after the results.", "values": {"curie_temperature_K": 10, "mean_field_temperature_K": 15, "curie_weiss_temperature_K": 15, "model_keeps_the_order": true, "magnon_bandwidth_meV": 14, "spin_wave_stiffness_meV_Å2": 30, "exchange_stiffness_pJ_per_m": 0.11, "mean_spins_with_what_they_induce_μB": {"V": 1.0}, "chief_couplings": [{"pair": "V–V", "distance_Å": 5.12, "neighbours": 2, "J_meV": 0.8}, {"pair": "V–V", "distance_Å": 5.12, "neighbours": 2, "J_meV": 0.01}, {"pair": "V–V", "distance_Å": 5.17, "neighbours": 2, "J_meV": 0.82}, {"pair": "V–V", "distance_Å": 5.67, "neighbours": 2, "J_meV": 0.02}, {"pair": "V–V", "distance_Å": 5.71, "neighbours": 2, "J_meV": 0.09}, {"pair": "V–V", "distance_Å": 5.71, "neighbours": 2, "J_meV": 0.08}, {"pair": "V–V", "distance_Å": 7.6, "neighbours": 2, "J_meV": 0.09}]}, "structure": {"cell": {"a": 5.175, "b": 8.843, "c": 9.722, "beta": 90.5}, "sites": [["Y", "4a", 0, 0.0026, 0], ["V", "4a", 0.0013, 0.3305, 0.2498], ["Sb", "4a", 0.4924, 0.1678, 0.2502], ["O", "4a", 0.1281, 0.4928, 0.3582], ["O", "4a", 0.1721, 0.1825, 0.3616], ["O", "4a", 0.1729, 0.1799, 0.8613], ["O", "4a", 0.3052, 0.322, 0.1392], ["O", "4a", 0.3187, 0.3134, 0.6423], ["O", "4a", 0.3525, 0.0019, 0.1381]], "relaxed_in": "r²SCAN+U (U = 1 eV on V)", "starting_structure": "a calculated one from the Alexandria database"}, "ground_state": {"method": "r²SCAN+U", "program": "dft", "energy_above_hull_meV_per_atom": 66, "magnetic_order": "ferromagnetic", "kind_of_order_is_decided_in_this_method": false}, "notes_on_the_results": {"notes": ["They are fitted to E = −Σ J e·e over pairs of unit vectors, so a positive J favours parallel spins. There are 7 couplings, out to 7.6 Å, which take in those of longer bonds. The fit misses the energies by 0.00 meV per spin, where those energies span 2.8 meV per spin.", "All of one atom's couplings add up to: V +3.82 meV.", "In the model this order is stable against every small turn, so no spiral, canting or other order lies lower.", "The magnons are from linear spin-wave theory without anisotropy. Their stiffness is the geometric mean of three principal values that run from 13 to 56 meV Å².", "The remaining notes are on the crystal's structure and ground state.", "The crystal's relaxation began in space group P-31c with 18 atoms in the primitive cell, and didn't keep that symmetry.", "The magnetic order is undecided, since the lowest states are too close to rank with confidence."]}, "run_times": {"this_property": ["r²SCAN+U single point, 14 runs (spin-polarised): from 14 s (18 atoms, 42 k-points) to 36 s (36 atoms, 24 k-points) on 16 vCPUs (AMD EPYC), summing to 5.5 min.", "r²SCAN+U single point (18 atoms, 42 k-points, spin-polarised): 27 s on 4 vCPUs (AMD EPYC).", "UppASD, classical Heisenberg Monte Carlo temperature scan with the model's ground state and spin waves (2 spins and 14 couplings per cell, supercells of some thousands of spins): 15 s on 16 vCPUs (AMD EPYC).", "Together these used 94 vCPU-minutes."]}}